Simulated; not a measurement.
{"material": "A free film of polar orthorhombic (Pmn2₁) HfO2 with (110) faces, 5 layers of cations thick, at -3% biaxial strain, bare", "series": ["A free film of polar orthorhombic (Pmn2₁) HfO2 with (110) faces, 5 layers of cations thick, bare. What changes is the strain.", "A free film of HfO2 with faces that come from the fluorite cube's {111}, 5 layers of cations thick, at -3% biaxial strain, bare. What changes is the phase and its face."], "method": "Plane-wave PAW DFT in VASP 6.6.1, with static nuclei and a 600 eV cutoff, on a neutral periodic film of Hf20O40 with 14 Å of vacuum and a dipole correction. It was cut from the crystal's r²SCAN+rVV10 structure (indexed on a cell of 3.406, 5.131 and 3.787 Å at 90.0°, 90.0° and 90.0°), with a face of 7.013 × 7.013 Å at 63.2°. Energies are on a 1×2 k-mesh that is shifted off Γ. Levels are on a 2×2 one with Γ, which can miss a band's edge, and so are HSE06's energies, as differences from r²SCAN+rVV10's. One-shot HSE06 is HSE06's energy and levels on r²SCAN+rVV10's orbitals, without self-consistency. There is no vibrational energy, substrate or electrode. The learned potential PET-MAD, with an electrostatic term of ours, relaxed 257 arrangements of a face on 1 cut between the layers of cations, with the inside held, and then 10 whole films. It also relaxed 3 starts made from the forms that like films take at another thickness or strain, in a smaller cell or in a like compound. With steps from PET-MAD, r²SCAN+rVV10 relaxed 1 structure. No larger cell was searched, and no other phase unless this film or a like one fell into it. Every atom was free, with no symmetry. The other functionals' values are single points on that structure and on its crystal's. By our own marks, a film keeps its phase if at most a twentieth of its middle layers' bonds break, as few are new, and as vectors they lie within 0.35 Å of the crystal's on average. A bond that moves by over 1.2 Å counts as broken.", "known_errors": ["r²SCAN+rVV10's bare surface energies, as means over Wulff shapes, against 17 measured on oxides, nearly all by calorimetry on powders: 28% off on average (our mark is 25%), and 7 are too large in size; the changes between them are 79% off (mark 50%), and 37 of 49 go the right way. This missed our marks. The measurements disagree too: monoclinic ZrO2 has 3.45 J/m² by its heat of solution (Radha et al., 2009), and 1.93 by that of adsorbing water (Drazin and Castro, 2015).", "r²SCAN+rVV10's shifts of the outer atoms, against 18 from diffraction on TiO2, Al2O3, MgO and ZnO: 64% off on average (our mark is 40%), and 12 are too large in size; 16 of 18 have the right sign. This missed our marks.", "The crystals' ionisation energies in HSE06, one-shot or self-consistent, against 9 from photoemission on oxides and GaN: 7% off on average (our mark is 10%), and 3 are too large in size; the changes between them are 71% off (mark 50%), and 24 of 27 go the right way. This missed our marks.", "A search with twice the effort, from another seed, found a lower form, by over 0.02 J/m², in 0 of 40 bare films that keep their phase. The largest gain was 0.00 J/m², or 0% of their mean surface energy.", "The records give the forms so found, but a film with no such start may have missed as much.", "In PBEsol, Quantum ESPRESSO's energies for each area differ from VASP's by 1.1% on average, in 82 of our bare films.", "On average over the 348 of our bare HfO2 films that had both, one-shot HSE06 differs from self-consistent HSE06 by 0.3% in the energy for each area, +0.05 eV (+0.6%) in the ionisation energy and +0.13 eV (+2.5%) in the gap.", "Another code, our DFT code, with its own PAW files, puts the polar, antipolar and tetragonal crystals' r²SCAN+rVV10 energies over the monoclinic's within 2.1 meV per cation of VASP's, and within 3.5%."], "thickness_at_the_crystal's_density_nm": 1.48, "r²SCAN+rVV10_phase": "Of the 56 bonds that its middle has as cut, it has broken 0, and it has made 0 new. As vectors they lie 0.03 Å from the crystal's. The coordination there is 6.5. So it keeps its phase.", "energies": {"about": "The film's energy over that of its crystal under the same strain, for the area of its two faces, so it's their mean.", "surface_energy_J_per_m2": {"r²SCAN+rVV10": 1.458, "r²SCAN": 1.212, "PBEsol": 1.139, "LDA": 1.372, "one-shot HSE06": 1.095, "spread_as_percent_of_the_main_value": 25}, "the_compound's_usual_phase": "monoclinic (P2₁/c)", "the_film's_energy_over_that_phase's_crystal_meV_per_cation": {"r²SCAN+rVV10": 572.1, "r²SCAN": 525.3, "PBEsol": 487.5, "LDA": 517.3, "one-shot HSE06": 495.9}, "its_own_crystal's_part_of_that_meV_per_cation": {"r²SCAN+rVV10": 172.6, "r²SCAN": 193.2, "PBEsol": 175.6, "LDA": 141.3, "one-shot HSE06": 196.0}}, "r²SCAN+rVV10_stress": {"about": "The film's stress beyond its crystal's, as the mean of its two faces. It's positive where a face would shrink, and x is along the cell's first axis.", "surface_stress_N_per_m": {"xx": 4.95, "yy": 4.14, "xy": 0.75}, "the_crystal's_own_GPa": {"xx": -9.7, "yy": -6.64, "xy": -3.03}}, "r²SCAN+rVV10_polarisation": {"cations'_mean_shift_against_the_anions_along_x_y_and_the_normal_A": {"in_the_crystal": [0.118, -0.192, 0.0], "in_the_film's_middle": [0.125, -0.203, 0.0]}, "about_that_shift": "The film's is the crystal's, plus the mean change in each middle cation's offset from the centre of the 8 anions that are its nearest in the unstrained crystal. ", "that_shift_in_the_middle_along_the_crystal's_as_percent_of_it": 106}, "levels_eV": {"the_top's_vacuum_over_the_bottom's": {"r²SCAN+rVV10": 0.0, "r²SCAN": 0.0, "PBEsol": 0.0, "LDA": 0.0}, "about_the_edges": "Against the vacuum beside each face. The film's own edges are its last filled and first empty levels, wherever in the film they lie. The crystal's edges are those of the bulk, placed by the mean potential at the middle layers' cations, so they leave out surface states and confinement.", "the_film's_own_edges": {"r²SCAN+rVV10": {"top": {"ionisation_energy": 7.26, "electron_affinity": 2.81}, "bottom": {"ionisation_energy": 7.26, "electron_affinity": 2.81}, "gap": 4.45}, "one-shot HSE06": {"top": {"ionisation_energy": 8.0, "electron_affinity": 2.32}, "bottom": {"ionisation_energy": 8.0, "electron_affinity": 2.32}, "gap": 5.68}}, "the_crystal's_edges": {"r²SCAN+rVV10": {"top": {"ionisation_energy": 7.52, "electron_affinity": 2.8}, "bottom": {"ionisation_energy": 7.52, "electron_affinity": 2.8}, "gap": 4.72}, "one-shot HSE06": {"top": {"ionisation_energy": 8.25, "electron_affinity": 2.3}, "bottom": {"ionisation_energy": 8.24, "electron_affinity": 2.3}, "gap": 5.95}}}, "r²SCAN+rVV10_structure": {"about": "Coordinations are Hoppe's effective ones, with their weighted bond lengths. An anion's charge is Bader's, with its hydrogens'. A face's anions are those down to 1.2 Å under its outer layer of cations.", "space_group_within_0.05_A": "P2_1", "its_cut_leaves_two_like_faces": true, "the_crystal": {"coordination": 6.4, "bond_A": 2.107, "bader_charge_e": 2.66, "anions": ["4 O on 3 cations at 2.08 Å, -1.32 e", "4 O on 4 cations at 2.19 Å, -1.34 e"]}, "layers_of_cations_from_the_top": {"coordination": [5.7, 6.6, 6.5, 6.6, 5.7], "bond_A": [2.105, 2.109, 2.108, 2.109, 2.105], "bader_charge_e": [2.64, 2.66, 2.66, 2.66, 2.64]}, "spacings_between_them_A": [2.91, 2.957, 2.957, 2.91], "their_changes_from_the_crystal's_percent": [-1.9, -0.3, -0.3, -1.9], "each_face's_anions_and_any_foreign_ones_inside": {"top": ["2 O on 2 cations at 2.03 Å, -1.29 e", "4 O on 3 cations at 2.12 Å, -1.33 e", "2 O on 4 cations at 2.18 Å, -1.33 e"], "bottom": ["2 O on 2 cations at 2.03 Å, -1.29 e", "4 O on 3 cations at 2.12 Å, -1.33 e", "2 O on 4 cations at 2.18 Å, -1.33 e"]}, "cell_A": [[7.013, 0.0, 0.0], [3.164, 6.259, 0.0], [0.0, 0.0, 27.6]], "fractional_positions": {"O": "0.3776 0.5060 0.7472; 0.8776 0.0060 0.7472; 0.9611 0.4767 0.7372; 0.4611 0.9767 0.7372; 0.1162 0.1069 0.6893; 0.6162 0.6069 0.6893; 0.0918 0.7057 0.6798; 0.5917 0.2058 0.6798; 0.7268 0.8406 0.6407; 0.2268 0.3406 0.6407; 0.3253 0.8169 0.6292; 0.8253 0.3170 0.6292; 0.9601 0.9554 0.5854; 0.4601 0.4554 0.5854; 0.4408 0.0514 0.5734; 0.9407 0.5515 0.5734; 0.0722 0.1849 0.5339; 0.5722 0.6849 0.5339; 0.6699 0.1664 0.5215; 0.1699 0.6664 0.5215; 0.3052 0.3018 0.4785; 0.8052 0.8018 0.4785; 0.2866 0.8996 0.4661; 0.7866 0.3995 0.4661; 0.4198 0.5312 0.4266; 0.9199 0.0312 0.4266; 0.5160 0.0118 0.4146; 0.0160 0.5118 0.4146; 0.6543 0.6467 0.3708; 0.1543 0.1467 0.3708; 0.6305 0.2455 0.3593; 0.1305 0.7455 0.3593; 0.2652 0.3805 0.3203; 0.7650 0.8806 0.3203; 0.8643 0.3559 0.3107; 0.3643 0.8559 0.3107; 0.9944 0.0110 0.2629; 0.4945 0.5110 0.2628; 0.9650 0.5949 0.2528; 0.4650 0.0949 0.2528", "Hf": "0.7897 0.8015 0.7140; 0.2897 0.3015 0.7140; 0.8139 0.2840 0.7111; 0.3140 0.7840 0.7111; 0.1436 0.1285 0.6074; 0.6436 0.6285 0.6074; 0.1485 0.6383 0.6070; 0.6485 0.1383 0.6070; 0.4948 0.9843 0.5002; 0.9948 0.4843 0.5002; 0.4874 0.4768 0.4998; 0.9874 0.9768 0.4998; 0.3330 0.3233 0.3931; 0.8330 0.8234 0.3931; 0.3428 0.8284 0.3927; 0.8428 0.3284 0.3927; 0.6872 0.6582 0.2889; 0.1872 0.1582 0.2889; 0.6697 0.1824 0.2860; 0.1698 0.6824 0.2860"}}, "run_times": ["a crystal's r²SCAN+rVV10 relaxation in VASP, with steps from PET-MAD, 2 runs (12 atoms): 437 to 753 s each on 8 vCPUs (AMD EPYC).", "a search of the faces with the learned potential PET-MAD, 2 runs (60 atoms): 242 to 356 s each on 16 vCPUs (AMD EPYC).", "a film's r²SCAN+rVV10 relaxation in VASP, with steps from PET-MAD (60 atoms): 459 s on 16 vCPUs (Intel Xeon).", "relaxations with the learned potential PET-MAD (60 atoms): 50 s on 8 vCPUs (AMD EPYC).", "a film's single points in VASP, in r²SCAN+rVV10, r²SCAN, PBEsol and the LDA, with Bader's charges by critic2 (60 atoms): 1,094 s on 16 vCPUs (Intel Xeon).", "a film's one-shot HSE06 single point in VASP, after one in r²SCAN+rVV10 (60 atoms): 1,510 s on 16 vCPUs (AMD EPYC).", "a crystal's single points in VASP, in r²SCAN+rVV10, r²SCAN, PBEsol and the LDA, with Bader's charges by critic2, 3 runs (12 atoms): 173 to 302 s each on 8 vCPUs (AMD EPYC).", "a crystal's one-shot HSE06 single point in VASP, after one in r²SCAN+rVV10, 4 runs (12 atoms): 135 to 234 s each on 8 vCPUs (AMD EPYC).", "a crystal's r²SCAN+rVV10 relaxation in VASP, with steps from PET-MAD (12 atoms): 473 s on 16 vCPUs (AMD EPYC).", "a crystal's single points in VASP, in r²SCAN+rVV10, r²SCAN, PBEsol and the LDA, with Bader's charges by critic2 (12 atoms): 176 s on 16 vCPUs (AMD EPYC)."]}